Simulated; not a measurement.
{"formula": "Zr6CoAl2", "space_group": "P-62m", "property": "orbital make-up of the electronic states", "method": {"name": "r²SCAN, with Löwdin's projections of the states", "program": "our DFT code", "known_error": "In our tests on 61 crystals, our DFT code and VASP agreed within 0.05 eV on a centre and 1 point on a share nine times in ten, but another choice of orbitals often changes a share by 10 to 60% of itself, and typically moves a centre by 0.1 eV, or by 0.3 for an early metal's d and 0.7 for a metal's p."}, "notes": ["Our DFT code projects the states on free atoms' orbitals, made orthogonal by Löwdin's method, and our own script averages over energy, so counts and shares are approximate.", "A shell's centre is the mean energy of the middle 80% of its filled states, over all its element's atoms, and its marks are the means around their 10% and 90% points. Its count includes its share of the bonds, so a formally empty shell has one too.", "Energies are from the Fermi level, and states are counted down to −12 eV, or −17 for Zr 4d and Al 3p. A shell may have gaps between its marks, so its centre is a mean and needn't be a level. Weight in a distant band can pull a mark far out, and the centre too.", "Densities of states are of both spins, and are converged to about 5%, except beside narrow peaks and in dips. Those at the Fermi level are averaged over about 0.1 eV, so beside a steep edge they take in its tail.", "The rest of the states lies in shells that aren't named, such as most elements' outer s, or in no orbital, as between the atoms. Most metals' empty p shells aren't projected on, so their neighbours' counts and shares take in part of that weight.", "The remaining notes are on the crystal's structure and ground state.", "r²SCAN puts the magnetic metals Cr, Fe and Co too low in energy beside many of their compounds, so one that has been made can seem unstable, most of all where that element is among its competing phases."], "caution": "The crystal's structure or ground state is in some doubt; see the notes after the results.", "values": {"filled_shells": {"Zr 4d": {"electrons_per_atom": 3.1, "centre_eV": -1.51, "lower_mark_eV": -3.5, "upper_mark_eV": -0.3}, "Co 3d": {"electrons_per_atom": 7.9, "centre_eV": -2.04, "lower_mark_eV": -2.8, "upper_mark_eV": -1.0}, "Al 3p": {"electrons_per_atom": 2.4, "centre_eV": -1.96, "lower_mark_eV": -4.2, "upper_mark_eV": -0.5}}, "states_at_the_fermi_level_per_eV_per_atom": 0.99, "mean_states_per_eV_per_atom_in_ranges_from_the_fermi_level": {"−1.5 to 0 eV": 1.16, "−0.3 to 0 eV": 0.94, "0 to 0.3 eV": 0.94, "0 to 1.5 eV": 0.77}, "shares_at_the_fermi_level_percent": {"Zr 4d": 72, "Al 3p": 8, "Co 3d": 6, "the rest": 14}, "states_at_the_fermi_level_per_eV_per_atom_of_its_element": {"Zr 4d": 1.07, "Co 3d": 0.57, "Al 3p": 0.37}}, "structure": {"cell": {"a": 7.929, "c": 3.336}, "sites": [["Zr", "3f", 0.4018, 0, 0], ["Zr", "3g", 0.752, 0, 0.5], ["Co", "1a", 0, 0, 0], ["Al", "2d", "1/3", "2/3", 0.5]], "relaxed_in": "r²SCAN", "starting_structure": "a calculated one from the Materials Project"}, "ground_state": {"method": "r²SCAN", "program": "our DFT code", "energy_above_hull_meV_per_atom": 9, "magnetic_order": "ferromagnetic", "kind_of_order_is_decided_in_this_method": false}, "notes_on_the_results": {"notes": ["Within 1.5 eV of the Fermi level the density of states, per eV and atom and averaged over about 0.1 eV, is highest (1.58) at −1.20 eV. It stays above half of that from −1.48 to +0.28 eV. Within 1.5 eV of the Fermi level it is lowest (0.65) at +0.55 eV.", "The remaining notes are on the crystal's structure and ground state.", "The magnetic order is undecided, since the lowest states are too close to rank with confidence. DFT often gives a metal weak moments that the real one lacks, so this one's may not be real."]}, "run_times": {"this_property": ["Our DFT code, r²SCAN single point with density of states, 2 runs (9 atoms, 2,000-point k-mesh for the density of states, spin-polarised): 64 s (275 k-points) and 2.0 min (1,024 k-points) on 16 vCPUs."]}}